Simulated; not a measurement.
{"reaction": "[Al(HO₂)₂(H₂O)₄]⁺ + HO₂⁻ ⇌ [Al(HO₂)₃(H₂O)₃] + H₂O", "what": "Binding of HO₂⁻, to give Al(III) with 3 × peroxide, at a net charge of 0", "ligand": {"name": "peroxide", "as_a_neutral_molecule": "H₂O₂", "SMILES_without_its_movable_protons,_and_with_its_donors_numbered": "[O-:1][O-:2]"}, "about": "An equilibrium in water at 25 °C and infinite dilution, of the sort that decides what wet etches, cleans and polishes dissolve and keep in solution. A complex here has one central atom, and is given in its lowest form found, with whatever number of bound waters that has. Ions and ligands are crossed to fill series, so many of these species would really precipitate, polymerise or react further, or form too slowly to be seen, and none of that is considered.", "series": ["Binding of HO₂⁻, to give M(III) with 3 × peroxide, at a net charge of 0", "Binding of L, with a charge of −1, to give Al(III) with 3 × L, at a net charge of 0", "Binding of HO₂⁻, to give Al(III) with n × peroxide, at a net charge of +3 − n"], "method": {"solvent": "There are two models of the water, both inside a continuum. The fuller one gives each solute 12 explicit outer waters, beyond any that are bound to its centre. The other has no outer waters. The continuum has no hydrogen bonds, and hydrates small or highly charged ions too weakly, so without outer waters a reaction that neutralises charge is often too favourable by many powers of ten.", "structures": "The learned potential OrbMol-v2, with a cheap continuum and corrections from DFT, searched the number of bound waters, the donors, the protons' places, the shape and the conformation. The lowest forms were then relaxed in B3LYP-D4 by PySCF, in C-PCM water with SMD's radii, with def2-SVP on H to F, def2-TZVP on heavier atoms (less the main groups' f functions), and diffuse functions on N, chalcogens and halogens. They were ranked by their free energy in ωB97M-V, the main method, less 8 kJ/mol for each bound water, which is our estimate of its gain from outer waters. The lowest was given outer waters, as were any close second and any likely form with one or two more bound waters, which may last only among outer ones. The lowest of those was then taken, by that method and the potential's vibrations, or by DFT's own where those were in doubt. It's used in every method. The model with no outer waters uses the form from which that cluster was begun, which needn't be its own lowest. Except under its clusters, a species is described below as it is with no outer waters.", "outer_waters": "The learned potential searched about 250 arrangements of the outer waters on that form, and B3LYP-D4 relaxed the whole of the likeliest cluster in which the solute keeps its protons and ligands. Its vibrations are from one-sided differences of DFT's forces, less the potential's estimate of their anharmonic error. A solute X has the chemical potential of X(H₂O)₁₂, less that of (H₂O)₁₂ at a twelfth of the liquid's concentration. One minimum so stands for the liquid's many arrangements. Bound waters may come off as it relaxes, which leaves more than 12 outer ones, and those further ones are subtracted at water's own chemical potential. The solute's conformation isn't searched again among the waters, so it may keep an inner hydrogen bond that they would really open. A free ligand, or an ion with only water's ligands, usually has the mean of two or three independent searches. Any CCSD(T) value with outer waters is ωB97M-V's, plus what CCSD(T) changes in the reaction without them, in which each proton is for this counted as H₃O⁺ less H₂O. There is none if a species has another form among the waters.", "free_energies": "All methods share the terms for nuclear motion: a rigid rotor with B3LYP-D4's unscaled harmonic vibrations, from differences of its forces, with Grimme's free-rotor entropy for modes under about 100 cm⁻¹. Small imaginary wavenumbers, which waters' nearly free turns often give, count as real. The terms include the spin's multiplicity and the symmetry number, which for a complex and its clusters is that of its donors on the nearest ideal polyhedron, halved if it's chiral and its ligand isn't. A linear complex has the whole molecule's, if that is larger. Other forms, conformers and orbital degeneracy aren't counted. Solutes are at 1 mol/L, and water is the pure liquid.", "energies": "Final energies are single points by PySCF, in the def2-TZVPD basis with density fitting, in SMD's continuum of water at 25 °C, with SMD18's radii for Br and I and at least 2 Å for each metal. Elements past Kr have def2's scalar-relativistic core potentials, and there is no other relativity, no spin–orbit coupling and no counterpoise correction. The second continuum is C-PCM, with 1.2 times the van der Waals radii (1.32 Å for H, and at least 2.4 Å for metals) and no surface tensions. The values in a vacuum are on the same structures. There most ions with two or more negative charges don't bind their last electrons, which only the basis holds in. CCSD(T) is a composite estimate of its basis limit in a vacuum, with ωB97M-V's solvation energy added: Hartree–Fock in quadruple zeta, MP2's correlation extrapolated from triple and quadruple zeta (both by PySCF), and Psi4's DLPNO-CCSD(T) less its local MP2 in triple zeta, with its normal cut-offs, but for a tight one on pairs and looser ones on triples. The bases are jun-cc-pV(n+d)Z for H, B to F and Al to Cl, cc-pwCVnZ for the d block, and aug-cc-pwCVnZ less its highest diffuse shell for the heavier p block, with core potentials from Cu on. The d block's outer cores and the heavier p block's d shells are correlated, and other cores are frozen. On 14 small reactions of ours, the local approximation was 0.014 eV (0.6% of their mean size) from canonical CCSD(T) on average, and at most 0.04 eV (3%), and bound every complex a little too weakly.", "water": "With outer waters, a water molecule's chemical potential is the step from (H₂O)₁₂ to (H₂O)₁₃, by the means of about 16 searches of each. Without them, it's that of one molecule in the continuum, at 55.34 mol/L.", "properties": "Charges, spins and Wiberg's bond orders are of ωB97M-V's orbitals in SMD, in intrinsic atomic orbitals that are built on the free atoms' Hartree–Fock orbitals. The frontier levels are that calculation's too, where the lowest empty one is often a diffuse state, and the dipole is about the centre of mass.", "tests": "Of 464 species that were searched again with twice the starts, 13 came out over 14 kJ/mol lower with outer waters, which is 2.5 powers of ten in a constant, and 13 as much higher. The largest fall was 25 kJ/mol. Of 925 searches of outer waters on ions that had several, 1 ended over 25 kJ/mol above their middle one, or the lower of two. Such a stray is left out, but wouldn't be noticed in a complex with a ligand, which nearly always has only one. In 189 reactions with no outer waters, ωB97M-V/def2-QZVPPD was 2.9 kJ/mol from the main method on average (4.2% of their free energies' mean size). In 189 reactions with no outer waters, ωB97M-V by Psi4 was 0.9 kJ/mol from the main method on average (1.3% of their free energies' mean size).", "runs": "The runs below include those on rival forms, whose warnings needn't apply to the forms that are used."}, "results": [{"model": "with 12 outer waters", "equation": "[Al(HO₂)₂(H₂O)₄]⁺ + HO₂⁻ ⇌ [Al(HO₂)₃(H₂O)₃] + H₂O", "known_error": "Against 553 binding constants that were measured, or follow from measured constants, ωB97M-V's values with 12 outer waters were 2.5 powers of ten off on average (50% of their mean size), with a mean error of +1.8. The other methods' average misses were: PBE0-D3(BJ) 3.3, r²SCAN-D4 2.9, CCSD(T) 2.5 (on 131). Between like-charged cases that differ only in the ion or the ligand, the 2741 changes were off by 67% of their measured mean size, and 92% of the 1754 of a power of ten or more had the right sign. Within one oxidation state, the 2708 changes were off by 67% of their measured mean size, and 92% of the 1736 of a power of ten or more had the right sign. The check of ωB97M-V, whose marks were 2 powers of ten, 50% and 85%, was missed. For the 172 with a ligand that we class, like this one, as binding by two donors, the mean error was +2.3, with a standard deviation of 1.8. For the 47 with this case's charges, the mean error was +0.0, with a standard deviation of 2.1. For the 10 with this ion, the mean error was +3.8, with a standard deviation of 4.7. Too few have this ligand to give an error for those.", "scatter": "Independent searches of one solute's outer waters scatter by about 6 kJ/mol, which here is a standard deviation of about 1.5 in the value.", "log₁₀ K of binding": {"ωB97M-V": 4.9, "PBE0-D3(BJ)": 4.0, "r²SCAN-D4": 3.1, "CCSD(T)": 5.6}, "agreement": "The 4 methods agree in sign, and span 2.5, or 51% of ωB97M-V's value. They share the structures and the model of the water, whose errors aren't in that spread."}, {"model": "with no outer waters", "equation": "[Al(HO₂)₂(H₂O)₄]⁺ + HO₂⁻ ⇌ [Al(HO₂)₃(H₂O)₃] + H₂O", "known_error": "Against 553 binding constants that were measured, or follow from measured constants, ωB97M-V's values with no outer waters were 9.3 powers of ten off on average (185% of their mean size), with a mean error of +9.3. The other methods' average misses were: PBE0-D3(BJ) 10.0, r²SCAN-D4 10.1, LC-ωPBE-D3(BJ) 10.4, CCSD(T) 9.1 (on 188). Between like-charged cases that differ only in the ion or the ligand, the 2741 changes were off by 121% of their measured mean size, and 93% of the 1754 of a power of ten or more had the right sign. Within one oxidation state, the 2708 changes were off by 120% of their measured mean size, and 93% of the 1736 of a power of ten or more had the right sign. The check of ωB97M-V, whose marks were 2 powers of ten, 50% and 85%, was missed. For the 172 with a ligand that we class, like this one, as binding by two donors, the mean error was +9.8, with a standard deviation of 4.6. For the 47 with this case's charges, the mean error was +7.4, with a standard deviation of 4.2. For the 10 with this ion, the mean error was +20.4, with a standard deviation of 11.9. Too few have this ligand to give an error for those.", "log₁₀ K of binding": {"ωB97M-V": 13.1, "PBE0-D3(BJ)": 13.1, "r²SCAN-D4": 14.2, "LC-ωPBE-D3(BJ)": 12.7, "CCSD(T)": 13.8}, "agreement": "The 5 methods agree in sign, and span 1.5, or 11% of ωB97M-V's value. They share the structures and the model of the water, whose errors aren't in that spread.", "in_another_continuum": {"ωB97M-V in C-PCM": 18.5}}], "free_energy's_parts_kJ_per_mol": {"ωB97M-V energy in a vacuum": -574.0, "ωB97M-V SMD solvation": 479.3, "B3LYP-D4 nuclear motion, with spin and symmetry": 19.9, "total with no outer waters": -74.8, "ωB97M-V change to the model with outer waters": 46.8, "total with 12 outer waters": -28.0}, "species": [{"species": "[Al(HO₂)₂(H₂O)₄]⁺", "spin": "singlet", "coordination_number": 6, "shape": "octahedral", "opposite_each_other": ["H₂O and H₂O", "H₂O and H₂O", "O of HO₂ and O of HO₂"], "bonds_to_the_centre": [{"donor": "O of HO₂", "B3LYP-D4_lengths_Å": [1.839, 1.84], "ωB97M-V_bond_orders": [0.5, 0.5]}, {"donor": "H₂O", "B3LYP-D4_lengths_Å": [1.949, 1.949, 1.968, 1.97], "ωB97M-V_bond_orders": [0.34, 0.34, 0.34, 0.34]}], "ωB97M-V_charges_e": {"Al": 1.48, "HO₂, on average": -0.61, "H₂O, on average": 0.18}, "the_ligands'_movable_protons_are_on": {"O": 2}, "most_positive_proton": {"on": "O", "ωB97M-V_charge_e": 0.448, "B3LYP-D4_bond_length_Å": 0.972}, "ωB97M-V_levels_eV": {"highest filled": -9.982, "lowest empty": 0.478}, "ωB97M-V_dipole_D": 8.25, "ωB97M-V_SMD_solvation_energy_kJ_per_mol": -359.5, "CCSD_T1_diagnostic": 0.0113, "B3LYP-D4_zero_point_energy_kJ_per_mol": 357.4, "symmetry_number": 8, "searched": {"relaxations by the learned potential": 528, "constitutions ranked by DFT": 54, "forms that DFT began to relax": 9}, "other_forms": [{"form": "[Al(HO₂)₂(H₂O)₃]⁺", "spin": "singlet", "shape": "trigonal bipyramidal", "donors": {"O of HO₂": 2, "H₂O": 3}, "the_ligands'_movable_protons_are_on": {"O": 2}, "free_energy_above_it_with_no_outer_waters_kJ_per_mol": {"ωB97M-V": 16.9, "PBE0-D3(BJ)": 13.2, "r²SCAN-D4": 18.2, "LC-ωPBE-D3(BJ)": 13.6}}], "its_clusters_with_outer_waters": [{"hydrogen_bonds_given_to_the_outer_waters": 9, "hydrogen_bonds_taken_from_them": 5, "ωB97M-V_charge_on_them_e": 0.38, "B3LYP-D4_bonds_to_the_centre_Å": {"O of HO₂": [1.892, 1.903], "H₂O": [1.925, 1.929, 1.944, 1.945]}, "ωB97M-V_chemical_potential_less_that_with_no_outer_waters_kJ_per_mol": -43.3}]}, {"species": "HO₂⁻", "spin": "singlet", "the_ligands'_movable_protons_are_on": {"O": 1}, "most_positive_proton": {"on": "O", "ωB97M-V_charge_e": 0.394, "B3LYP-D4_bond_length_Å": 0.971}, "ωB97M-V_most_negative_donor's_charge_e": -0.85, "ωB97M-V_levels_eV": {"highest filled": -8.121, "lowest empty": 1.699}, "ωB97M-V_dipole_D": 3.72, "ωB97M-V_SMD_solvation_energy_kJ_per_mol": -365.7, "CCSD_T1_diagnostic": 0.021, "B3LYP-D4_zero_point_energy_kJ_per_mol": 34.9, "symmetry_number": 1, "searched": {"relaxations by the learned potential": 88, "constitutions ranked by DFT": 1, "forms that DFT began to relax": 3}, "its_clusters_with_outer_waters": [{"hydrogen_bonds_given_to_the_outer_waters": 1, "hydrogen_bonds_taken_from_them": 5, "ωB97M-V_charge_on_them_e": -0.4, "ωB97M-V_chemical_potential_less_that_with_no_outer_waters_kJ_per_mol": -34.4}, {"hydrogen_bonds_given_to_the_outer_waters": 1, "hydrogen_bonds_taken_from_them": 5, "ωB97M-V_charge_on_them_e": -0.4, "ωB97M-V_chemical_potential_less_that_with_no_outer_waters_kJ_per_mol": -32.3}, {"hydrogen_bonds_given_to_the_outer_waters": 1, "hydrogen_bonds_taken_from_them": 4, "ωB97M-V_charge_on_them_e": -0.36, "ωB97M-V_chemical_potential_less_that_with_no_outer_waters_kJ_per_mol": -36.6}]}, {"species": "[Al(HO₂)₃(H₂O)₃]", "spin": "singlet", "coordination_number": 6, "shape": "octahedral", "opposite_each_other": ["H₂O and H₂O", "H₂O and O of HO₂", "O of HO₂ and O of HO₂"], "bonds_to_the_centre": [{"donor": "O of HO₂", "B3LYP-D4_lengths_Å": [1.854, 1.86, 1.878], "ωB97M-V_bond_orders": [0.48, 0.48, 0.45]}, {"donor": "H₂O", "B3LYP-D4_lengths_Å": [1.969, 1.972, 1.997], "ωB97M-V_bond_orders": [0.33, 0.33, 0.32]}], "ωB97M-V_charges_e": {"Al": 1.42, "HO₂, on average": -0.64, "H₂O, on average": 0.16}, "the_ligands'_movable_protons_are_on": {"O": 3}, "most_positive_proton": {"on": "O", "ωB97M-V_charge_e": 0.441, "B3LYP-D4_bond_length_Å": 0.971}, "ωB97M-V_levels_eV": {"highest filled": -9.367, "lowest empty": 0.615}, "ωB97M-V_dipole_D": 15.46, "ωB97M-V_SMD_solvation_energy_kJ_per_mol": -215.0, "CCSD_T1_diagnostic": 0.0131, "B3LYP-D4_zero_point_energy_kJ_per_mol": 338.5, "symmetry_number": 2, "searched": {"relaxations by the learned potential": 660, "constitutions ranked by DFT": 78, "forms that DFT began to relax": 14}, "other_forms": [{"form": "[Al(HO₂)₃(H₂O)₂]", "spin": "singlet", "shape": "trigonal bipyramidal", "donors": {"O of HO₂": 3, "H₂O": 2}, "the_ligands'_movable_protons_are_on": {"O": 3}, "free_energy_above_it_with_no_outer_waters_kJ_per_mol": {"ωB97M-V": -5.3, "PBE0-D3(BJ)": -11.2, "r²SCAN-D4": -1.8, "LC-ωPBE-D3(BJ)": -9.8}}, {"form": "[Al(HO₂)₂(H₂O₂)(OH)(H₂O)₂]", "spin": "singlet", "shape": "octahedral", "donors": {"OH of H₂O₂": 1, "O of HO₂": 2, "H₂O": 2, "OH": 1}, "the_ligands'_movable_protons_are_on": {"O": 3, "O, bound to the centre": 1}, "free_energy_above_it_with_no_outer_waters_kJ_per_mol": {"ωB97M-V": 3.2, "PBE0-D3(BJ)": -0.8, "r²SCAN-D4": 0.0, "LC-ωPBE-D3(BJ)": 0.7}}], "B3LYP-D4_harmonic_wavenumbers_cm⁻¹": "64 78 101 123 128 148 211 226 228 237 254 266 273 284 289 300 309 318 355 385 397 402 444 479 503 562 579 608 619 644 762 793 824 927 941 947 1308 1316 1376 1552 1561 1575 3466 3479 3488 3626 3727 3745 3787 3789 3793", "B3LYP-D4_atoms_Å": "Al 0.000 0.000 0.000; O -1.235 1.312 -0.529; O -2.468 1.322 0.245; O 0.472 -0.208 -1.781; O -0.719 -0.253 -2.631; O 1.257 -1.229 0.605; O 2.210 -0.687 1.564; O 1.334 1.410 0.331; O -1.281 -1.510 -0.262; O -0.720 0.213 1.823; H -2.626 2.274 0.364; H -1.254 0.478 -2.243; H 1.788 -0.865 2.423; H 1.966 1.019 0.980; H 1.022 2.255 0.695; H -1.518 -1.529 -1.211; H -2.117 -1.514 0.233; H -0.826 -0.579 2.375; H -1.611 0.623 1.715", "forms_compared_with_outer_waters": {"about": "Each is from its own search, and as DFT left it. Their free energies are by ωB97M-V and the learned potential's vibrations, and are unsure by about 10 kJ/mol. ", "forms": [{"form": "[Al(HO₂)₃(H₂O)₃]", "spin": "singlet", "shape": "octahedral", "donors": {"O of HO₂": 3, "H₂O": 3}, "the_ligands'_movable_protons_are_on": {"O": 3}, "free_energy_kJ_per_mol": 0}, {"form": "[Al(HO₂)₂(H₂O₂)(OH)(H₂O)₂]", "spin": "singlet", "shape": "octahedral", "donors": {"OH of H₂O₂": 1, "O of HO₂": 2, "H₂O": 2, "OH": 1}, "the_ligands'_movable_protons_are_on": {"O": 3, "O, bound to the centre": 1}, "free_energy_kJ_per_mol": 3}]}, "its_clusters_with_outer_waters": [{"hydrogen_bonds_given_to_the_outer_waters": 6, "hydrogen_bonds_taken_from_them": 5, "ωB97M-V_charge_on_them_e": 0.08, "B3LYP-D4_bonds_to_the_centre_Å": {"O of HO₂": [1.863, 1.879, 1.895], "H₂O": [1.942, 1.949, 1.961]}, "ωB97M-V_chemical_potential_less_that_with_no_outer_waters_kJ_per_mol": -40.0}], "the_first_cluster's_B3LYP-D4_atoms_Å": "Al 0.000 0.000 0.000; O -1.313 1.328 -0.204; O -2.593 1.025 0.400; O 0.279 -0.022 -1.874; O -0.809 0.534 -2.667; O 1.353 -1.275 0.119; O 2.537 -0.817 0.821; O 1.313 1.438 0.235; O -1.356 -1.397 -0.096; O -0.280 -0.069 1.920; H -2.478 1.408 1.300; H -1.319 1.005 -1.964; H 2.372 -1.118 1.748; H 2.111 1.004 0.606; H 1.074 2.204 0.822; H -1.437 -2.106 -0.797; H -2.238 -1.014 0.060; H 0.292 -0.623 2.502; H -0.688 0.681 2.422; O 3.176 -4.895 -0.023; H 4.028 -4.759 0.418; H 3.210 -4.317 -0.833; O -1.522 -3.457 -1.744; H -2.364 -3.623 -2.194; H -1.410 -4.184 -1.071; O -1.098 3.969 -0.522; H -1.967 4.369 -0.370; H -1.244 2.984 -0.454; O 2.613 0.811 -2.853; H 1.720 0.559 -2.484; H 2.741 1.734 -2.592; O -1.551 2.092 2.796; H -0.868 2.764 2.559; H -1.842 2.290 3.699; O 4.259 -0.871 -1.390; H 3.722 -0.238 -1.926; H 3.812 -0.875 -0.520; O -0.982 -5.219 0.208; H -0.267 -4.669 0.629; H -1.684 -5.279 0.873; O 1.438 -1.797 3.125; H 1.741 -1.966 4.030; H 1.299 -2.671 2.690; O 3.214 -3.310 -2.231; H 3.641 -2.461 -1.964; H 2.300 -3.043 -2.504; O 1.026 -3.702 1.200; H 1.054 -2.830 0.718; H 1.826 -4.175 0.860; O 0.726 -2.430 -3.034; H -0.030 -2.938 -2.674; H 0.605 -1.536 -2.618; O 0.433 3.560 1.642; H -0.091 3.933 0.884; H 1.017 4.267 1.956"}], "run_times": ["a search by a learned potential (OrbMol-v2, with a cheap continuum), with single points by B3LYP-D4 in C-PCM water in PySCF, 3 runs (3 to 22 atoms): 18 to 321 s each on 8 vCPUs (AMD EPYC).", "relaxation of the likeliest forms by B3LYP-D4 in C-PCM water, in PySCF, 3 runs (19 atoms): 394 to 488 s each on 8 vCPUs (AMD EPYC, Intel Xeon).", "a search by a learned potential (OrbMol-v2, with a cheap continuum), with single points and forces by B3LYP-D4 in C-PCM water in PySCF, 2 runs (19 atoms): 320 to 350 s each on 8 vCPUs (AMD EPYC).", "relaxation of the likeliest forms by B3LYP-D4 in C-PCM water, in PySCF, 2 runs (3 atoms): 17 to 31 s each on 4 vCPUs (AMD EPYC).", "vibrations by B3LYP-D4 in C-PCM water, in PySCF, 2 runs (3 atoms): 5 to 7 s each on 4 vCPUs (AMD EPYC).", "def2-TZVPD single points in PySCF, in four functionals in SMD water, and in ωB97M-V also in C-PCM and a vacuum, 13 runs (3 to 19 atoms): 11 to 489 s each on 4 vCPUs (AMD EPYC, Intel Xeon).", "vibrations by B3LYP-D4 in C-PCM water, in PySCF, 5 runs (16 to 19 atoms): 153 to 410 s each on 16 vCPUs (AMD EPYC, Intel Xeon).", "a search of outer waters by a learned potential (OrbMol-v2, with a cheap continuum), 6 runs (39 to 55 atoms): 526 to 1,023 s each on 32 vCPUs (AMD EPYC, Intel Xeon).", "relaxation with outer waters by B3LYP-D4 in C-PCM water, in PySCF, 6 runs (39 to 55 atoms): 289 to 921 s each on 16 vCPUs (AMD EPYC, Intel Xeon).", "vibrations with outer waters by B3LYP-D4 in C-PCM water, in PySCF, 7 runs (39 to 55 atoms): 663 to 3,384 s each on 32 vCPUs (AMD EPYC, Intel Xeon).", "def2-TZVPD single points in PySCF, in three functionals in SMD water (55 atoms): 1,177 s on 16 vCPUs (Intel Xeon).", "def2-TZVPD single points in PySCF, in three functionals in SMD water, 3 runs (39 atoms): 1,070 to 1,214 s each on 8 vCPUs (AMD EPYC).", "a search by a learned potential (OrbMol-v2, with a cheap continuum), with single points by B3LYP-D4 in C-PCM water in PySCF (22 atoms): 415 s on 16 vCPUs (AMD EPYC).", "a search by a learned potential (OrbMol-v2, with a cheap continuum), with single points and forces by B3LYP-D4 in C-PCM water in PySCF, 2 runs (19 to 22 atoms): 265 to 345 s each on 16 vCPUs (AMD EPYC, Intel Xeon).", "def2-TZVPD single points in PySCF, in three functionals in SMD water, 2 runs (55 atoms): 704 to 832 s each on 32 vCPUs (AMD EPYC)."]}